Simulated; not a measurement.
{"formula": "WSe2", "space_group": "P-6m2", "property": "refractive index and optical absorption", "method": {"name": "r²SCAN+rVV10 by independent particles, moved to HSE06's gap, without excitons, local fields, phonons or spin–orbit coupling", "program": "dft", "known_error": "In our tests on 54 crystals with direct gaps over 1.2 eV, it missed the refractive index measured below the gap by 3% on average, while Abbe numbers were about a quarter too high, and absorption near the edge was often only half the measured."}, "notes": ["Local fields would lower the index and the absorption most for light polarised perpendicular to its layers. In our tests on four layered semiconductors, that index less the one within the layers was 0.2 to 0.6 too high, so a large birefringence may be half the real one, and a small one many times too small or of the wrong sign. If p, d or f levels of W form a band edge, spin–orbit coupling mixes them, which can shrink the spread between polarisations.", "The onsets share the error of HSE06's gap. In our tests on 150 semiconductors to which it gave 1 to 4 eV, HSE06 missed the measured gap by 0.3 eV on average, and was up to about 1 eV too narrow in ionic ones.", "The remaining notes are on the crystal's structure and ground state.", "The gap in r²SCAN+rVV10 is typically 20 to 30% too narrow, by our tests."], "caution": "Some of these results are doubtful; see the notes after them.", "structure": {"cell": {"a": 3.299, "c": 20.329}, "sites": [["W", "1a", 0, 0, 0], ["W", "2h", "1/3", "2/3", 0.3234], ["Se", "2g", 0, 0, 0.2415], ["Se", "2g", 0, 0, 0.4053], ["Se", "2h", "1/3", "2/3", 0.0819]], "relaxed_in": "r²SCAN+rVV10", "starting_structure": "a calculated one from the Alexandria database"}, "values": {"refractive_index_at_long_wavelengths": 3.38, "electronic_permittivity": 11.4, "refractive_index_at_589_nm": 4.22, "refractive_index_at_589_nm_by_polarisation": {"across c": 4.68, "along c": 3.13}, "birefringence_at_long_wavelengths": 0.686, "birefringence_at_589_nm": 1.55, "abbe_number": null, "onset_of_direct_absorption_at_1_per_μm_eV": 1.96, "onset_above_band_gap_eV": 0.36, "onset_of_direct_absorption_at_10_per_μm_eV": 2.12, "direct_absorption_at_589_nm_per_μm": 9.3, "efficiency_of_an_ideal_solar_cell_0.5_μm_thick_by_direct_absorption_percent": 18.2}, "measured": ["Measured on WSe2 (P63/mmc): refractive index 4.5 (at 589 nm, only one index listed).", "Measured on WSe2 (P63/mmc): refractive index 3.99 (at 1550 nm, in the basal plane, spectroscopic ellipsometry).", "Measured on WSe2 (P63/mmc): refractive index 4.5.", "Measured on WSe2 (2H, P63/mmc): refractive index 4.35 (single crystal, in the basal plane, 298 K, long-wavelength limit, interference fringes).", "Measured on WSe2 (layered, uniaxial, P63/mmc): size of the birefringence 1.34 (at 1550 nm, optically negative, spectroscopic ellipsometry)."], "ground_state": {"method": "r²SCAN+rVV10", "program": "dft", "energy_above_hull_meV_per_atom": 9, "magnetic_order": "none"}, "notes_on_the_results": {"notes": ["Every transition is moved up by 0.33 eV, which makes the least direct gap 1.96 eV, as in HSE06. The band gap in HSE06 is 1.60 eV, and without phonons nothing is absorbed between the two.", "The transition across r²SCAN+rVV10's least direct gap, at H, is allowed: its Kane energy 2|p|²/m is 3.18 eV, as a mean over polarisations (4.8 across c and 0.00 along c). That is summed over the 3 transitions within about 0.03 eV of the lowest. Another strong transition lies only 0.13 eV higher, and isn't counted.", "Some polarisation reaches 1 per μm at 1.96 eV, and at 2.78 eV all of them do, a spread of 0.82 eV. By axis, it is first reached at 1.96 eV across c and 2.78 eV along c.", "Up to 9 eV, the mean ε₂, smoothed, has peaks of 15 at 3.4 eV, 14 at 4.8 eV and 14 at 6.1 eV.", "Light of 589 nm lies above the direct gap, so the index there is the real part of a complex one, which we haven't tested and which can change fast with the wavelength. The mean index rises by 0.2045 from 656 to 486 nm, for an Abbe number of 15.8, which doesn't count, since the crystal absorbs at or near those wavelengths.", "Sunlight (AM1.5G) offers 25.5 mA/cm² above the band gap of 1.60 eV, of which a film 500 nm thick on a mirror, with no reflection at its front, absorbs 15.4 by direct transitions. With only the radiative loss of a perfect absorber with that gap, a film's efficiency would be 18.2%. With so indirect a gap a real film also absorbs with a phonon's help, as silicon does, and could be far more efficient.", "Spin–orbit coupling, which is left out, narrows the least direct gap by 0.29 eV, and may move the onsets by as much. The absorption at 589 nm could then be much stronger.", "The remaining notes are on the crystal's structure and ground state.", "The crystal lies 9 meV per atom above another structure of this formula, a measured one (COD 9012193) in space group P6_3/mmc."]}, "run_times": {"this_property": ["HSE06 single point with band energies (9 atoms, 128 k-points, bands at 5 k-points): 34 s on 16 vCPUs (AMD EPYC).", "r²SCAN+rVV10 single point with independent-particle optics, 2 runs (9 atoms, 162 k-points): 19 s (1 k-point for the optics, 31 empty bands) and 4.2 min (52 empty bands) on 4 vCPUs (AMD EPYC).", "Together these used 27 vCPU-minutes."]}}